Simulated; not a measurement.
{"formula": "LaTa(PO4)2(SO4)", "space_group": "Cc", "property": "orbital make-up of the electronic states", "method": {"name": "r²SCAN, with Löwdin's projections of the states", "program": "our DFT code", "known_error": "In our tests on 61 crystals, our DFT code and VASP agreed within 0.05 eV on a centre and 1 point on a share nine times in ten, but another choice of orbitals often changes a share by 10 to 60% of itself, and typically moves a centre by 0.1 eV, or by 0.3 for an early metal's d and 0.7 for a metal's p."}, "notes": ["Our DFT code projects the states on free atoms' orbitals, made orthogonal by Löwdin's method, and our own script averages over energy, so counts and shares are approximate.", "A shell's centre is the mean energy of the middle 80% of its filled states, over all its element's atoms, and its marks are the means around their 10% and 90% points. Its count includes its share of the bonds, so a formally empty shell has one too.", "What a shell has below the lowest energy that is counted, as in the 2s bands of N, O and F, is left out, so its count can be short.", "Energies are from the valence-band top, and states are counted down to −12 eV. A shell may have gaps between its marks, so its centre is a mean and needn't be a level. Weight in a distant band can pull a mark far out, and the centre too.", "The shares of the highest filled and the lowest empty state are means over any states that are degenerate with them. Those within 0.3 eV can differ, since a flatter band nearby can outweigh that state.", "The rest of the states lies in shells that aren't named, such as most elements' outer s, or in no orbital, as between the atoms. Most metals' empty p shells aren't projected on, so their neighbours' counts and shares take in part of that weight.", "The d shell of La is wide enough to take in part of the neighbours' states, so its weight in the filled states can be too high.", "The f shell of La is empty in the free atom, so its count is mixed in from other states, and its weight in the filled states depends much on the projection.", "These states are calculated without spin–orbit coupling, which would split Ta 5d.", "The remaining notes are on the crystal's structure and ground state.", "In a wide-gap oxide of Ti, V, Nb, Ta, Mo or W, the gap in r²SCAN is typically 0 to 15% below the measured edge of absorption, by our tests."], "caution": "The crystal's structure or ground state is in some doubt; see the notes after the results.", "structure": {"cell": {"a": 16.023, "b": 9.001, "c": 9.28, "beta": 126.73}, "sites": [["La", "4a", -0.0049, 0.2486, 0.0025], ["Ta", "4a", 0.2204, 0.26, 0.7788], ["P", "4a", 0.1443, 0.4772, 0.4327], ["P", "4a", 0.4701, 0.3444, 0.0876], ["S", "4a", 0.241, 0.0682, 0.1189], ["O", "4a", 0.0643, 0.438, 0.9315], ["O", "4a", 0.0685, 0.2405, 0.6295], ["O", "4a", 0.103, 0.3611, 0.2898], ["O", "4a", 0.1711, 0.1604, 0.1301], ["O", "4a", 0.2174, 0.4113, 0.9232], ["O", "4a", 0.2191, 0.3985, 0.6221], ["O", "4a", 0.218, 0.0929, 0.6235], ["O", "4a", 0.2239, 0.0906, 0.9427], ["O", "4a", 0.3489, 0.0962, 0.2677], ["O", "4a", 0.3718, 0.252, 0.9364], ["O", "4a", 0.4643, 0.5037, 0.5153], ["O", "4a", 0.4729, 0.3467, 0.2514]], "relaxed_in": "r²SCAN", "starting_structure": "a calculated one from the Materials Project"}, "values": {"filled_shells": {"La 5d": {"electrons_per_atom": 1.1, "centre_eV": -3.77, "lower_mark_eV": -7.1, "upper_mark_eV": -1.0}, "La 4f": {"electrons_per_atom": 0.2, "centre_eV": -2.4, "lower_mark_eV": -5.8, "upper_mark_eV": -0.5}, "Ta 5d": {"electrons_per_atom": 2.4, "centre_eV": -5.08, "lower_mark_eV": -8.9, "upper_mark_eV": -2.0}, "P 3p": {"electrons_per_atom": 1.0, "centre_eV": -4.99, "lower_mark_eV": -7.3, "upper_mark_eV": -2.1}, "S 3p": {"electrons_per_atom": 1.2, "centre_eV": -6.8, "lower_mark_eV": -8.2, "upper_mark_eV": -3.9}, "O 2p": {"electrons_per_atom": 4.9, "centre_eV": -3.07, "lower_mark_eV": -7.0, "upper_mark_eV": -0.7}}, "shares_within_0.3_eV_of_the_valence_band_top_percent": {"O 2p": 96, "La 5d": 1, "Ta 5d": 1, "P 3p": 1, "the rest": 2}, "shares_within_0.3_eV_of_the_conduction_band_bottom_percent": {"Ta 5d": 71, "O 2p": 20, "P 3p": 2, "S 3p": 1, "the rest": 6}, "shares_of_the_highest_filled_state_percent": {"O 2p": 97, "P 3p": 1, "the rest": 2}, "shares_of_the_lowest_empty_state_percent": {"Ta 5d": 70, "O 2p": 19, "P 3p": 3, "the rest": 7}}, "ground_state": {"method": "r²SCAN", "program": "our DFT code", "energy_above_hull_meV_per_atom": 65, "magnetic_order": "none"}, "notes_on_the_results": {"notes": ["The remaining notes are on the crystal's structure and ground state.", "The crystal's relaxation moved far from the starting structure."]}, "run_times": {"this_property": ["Our DFT code, r²SCAN single point with density of states (34 atoms, 4×4×4 k-mesh, 9×9×9 k-mesh for the density of states): 3.7 min on 16 vCPUs (AMD EPYC)."]}}